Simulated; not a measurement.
{"series": "Core levels after adsorption of the methylaluminium chlorides on amorphous SiO₂ with 4.1 OH per nm²", "what_changes": "the number of Cl", "about": "These values are gathered from the members' own records, and the series may have further members that aren't given here. A pair of members is compared in the methods that have both. The methods disagree on it if two put it in opposite orders, each by more than any stated margin, and it's otherwise too close to tell if one is within that margin. Signs are counted likewise. A percentage is null where the mean size is within the margin. Agreement between methods doesn't show that they're right.", "quantities": [{"quantity": "Al 2p3/2 binding energy from the clean face's vacuum level, in eV", "methods_and_checks": ["Plane-wave PAW DFT in VASP 6.6.1, as the difference of total energies with and without a core hole, corrected on a surface for the hole's periodic images. Each functional takes the same structure, which r²SCAN+rVV10 in our DFT code relaxed, mostly from a learned potential's proposal. Each element's binding energies are tied to one measured line, so the functionals' agreement on their size shows little, and it's their changes between members that test them. The runs have a frozen core, and on our test molecules r²SCAN's 2p shifts of Al, Si, P and S were on average 6 to 7% larger than all-electron PySCF's, by up to 0.6 eV, and some metals' were off by as large a share or more. A small shift whose initial- and final-state parts nearly cancel can be off by a larger one. A member with unlike atoms of an element gives the sort that its note names. Unless the quantity names an element, that atom can be of another element from one member to the next, as the one that binds comes first. Outside metals each face has its own zero, its vacuum level, so a change of binding energy between faces includes that of their potentials, and spectra wouldn't show it as it stands. Members can differ in their site and coverage, and their own records have the known errors."], "members": [{"member": "AlMe3", "note": "2p3/2 of Al in AlMe3, bonded to 3 C, and to O of the surface; its sort is unchecked against measurements", "r²SCAN": 77.7, "HSE06": 77.64, "PBEsol": 77.61}, {"member": "AlMe2Cl", "note": "2p3/2 of Al in AlMe2Cl, bonded to 2 C and Cl, and to O of the surface; its sort is unchecked against measurements", "r²SCAN": 78.85, "HSE06": 78.81, "PBEsol": 78.72}, {"member": "AlMeCl2", "note": "2p3/2 of Al in AlMeCl2, bonded to C and 2 Cl, and to O of the surface; its sort is unchecked against measurements", "r²SCAN": 80.19, "HSE06": 80.16, "PBEsol": 80.01}, {"member": "AlCl3", "note": "2p3/2 of Al in AlCl3, bonded to 3 Cl, and to O of the surface; its sort is unchecked against measurements", "r²SCAN": 81.13, "HSE06": 81.1, "PBEsol": 80.87}], "agreement": {"margin": 0.1, "all methods": {"on_each_member's_sign": {"agree": 4, "disagree": 0}, "on_each_pair's_order": {"agree": 6, "disagree": 0}}, "HSE06 against r²SCAN": {"on_each_member's_sign": {"agree": 4, "disagree": 0}, "on_each_pair's_order": {"agree": 6, "disagree": 0}, "mean_difference": -0.04, "mean_absolute_difference_as_percent_of_the_mean_size": 0.1, "mean_absolute_difference_in_changes_between_members_as_percent_of_their_mean_size": 0.9}, "PBEsol against r²SCAN": {"on_each_member's_sign": {"agree": 4, "disagree": 0}, "on_each_pair's_order": {"agree": 6, "disagree": 0}, "mean_difference": -0.165, "mean_absolute_difference_as_percent_of_the_mean_size": 0.2, "mean_absolute_difference_in_changes_between_members_as_percent_of_their_mean_size": 4.8}}}, {"quantity": "shift of the named atom's line from the free molecule's, in eV", "methods_and_checks": ["Plane-wave PAW DFT in VASP 6.6.1, as the difference of total energies with and without a core hole, corrected on a surface for the hole's periodic images. Each functional takes the same structure, which r²SCAN+rVV10 in our DFT code relaxed, mostly from a learned potential's proposal. Each element's binding energies are tied to one measured line, so the functionals' agreement on their size shows little, and it's their changes between members that test them. The runs have a frozen core, and on our test molecules r²SCAN's 2p shifts of Al, Si, P and S were on average 6 to 7% larger than all-electron PySCF's, by up to 0.6 eV, and some metals' were off by as large a share or more. A small shift whose initial- and final-state parts nearly cancel can be off by a larger one. A member with unlike atoms of an element gives the sort that its note names. Unless the quantity names an element, that atom can be of another element from one member to the next, as the one that binds comes first. Outside metals each face has its own zero, its vacuum level, so a change of binding energy between faces includes that of their potentials, and spectra wouldn't show it as it stands. Members can differ in their site and coverage, and their own records have the known errors."], "members": [{"member": "AlMe3", "note": "2p3/2 of Al in AlMe3, bonded to 3 C, and to O of the surface; counted from free AlMe3's Al bonded to 3 C; its sort is unchecked against measurements", "r²SCAN": -1.64, "HSE06": -1.66, "PBEsol": -1.7}, {"member": "AlMe2Cl", "note": "2p3/2 of Al in AlMe2Cl, bonded to 2 C and Cl, and to O of the surface; counted from free AlMe2Cl's Al bonded to 2 C and Cl; its sort is unchecked against measurements", "r²SCAN": -1.6, "HSE06": -1.62, "PBEsol": -1.65}, {"member": "AlMeCl2", "note": "2p3/2 of Al in AlMeCl2, bonded to C and 2 Cl, and to O of the surface; counted from free AlMeCl2's Al bonded to C and 2 Cl; its sort is unchecked against measurements", "r²SCAN": -1.35, "HSE06": -1.38, "PBEsol": -1.38}, {"member": "AlCl3", "note": "2p3/2 of Al in AlCl3, bonded to 3 Cl, and to O of the surface; counted from free AlCl3's Al bonded to 3 Cl; its sort is unchecked against measurements", "r²SCAN": -1.51, "HSE06": -1.54, "PBEsol": -1.54}], "agreement": {"margin": 0.1, "all methods": {"on_each_member's_sign": {"agree": 4, "disagree": 0}, "on_each_pair's_order": {"agree": 4, "disagree": 0, "too_close_to_tell": 2}}, "HSE06 against r²SCAN": {"on_each_member's_sign": {"agree": 4, "disagree": 0}, "on_each_pair's_order": {"agree": 4, "disagree": 0, "too_close_to_tell": 2}, "mean_difference": -0.025, "mean_absolute_difference_as_percent_of_the_mean_size": 1.6, "mean_absolute_difference_in_changes_between_members_as_percent_of_their_mean_size": 4.2}, "PBEsol against r²SCAN": {"on_each_member's_sign": {"agree": 4, "disagree": 0}, "on_each_pair's_order": {"agree": 4, "disagree": 0, "too_close_to_tell": 2}, "mean_difference": -0.0425, "mean_absolute_difference_as_percent_of_the_mean_size": 2.8, "mean_absolute_difference_in_changes_between_members_as_percent_of_their_mean_size": 11.5}}}, {"quantity": "C 1s binding energy from the clean face's vacuum level, in eV", "methods_and_checks": ["Plane-wave PAW DFT in VASP 6.6.1, as the difference of total energies with and without a core hole, corrected on a surface for the hole's periodic images. Each functional takes the same structure, which r²SCAN+rVV10 in our DFT code relaxed, mostly from a learned potential's proposal. Each element's binding energies are tied to one measured line, so the functionals' agreement on their size shows little, and it's their changes between members that test them. The runs have a frozen core, and on our test molecules r²SCAN's 2p shifts of Al, Si, P and S were on average 6 to 7% larger than all-electron PySCF's, by up to 0.6 eV, and some metals' were off by as large a share or more. A small shift whose initial- and final-state parts nearly cancel can be off by a larger one. A member with unlike atoms of an element gives the sort that its note names. Unless the quantity names an element, that atom can be of another element from one member to the next, as the one that binds comes first. Outside metals each face has its own zero, its vacuum level, so a change of binding energy between faces includes that of their potentials, and spectra wouldn't show it as it stands. Members can differ in their site and coverage, and their own records have the known errors."], "members": [{"member": "AlMe3", "note": "1s of C in AlMe3, bonded to 3 H and Al; the mean of 2 at 288.09 and 1 at 288.65 in r²SCAN; its sort is unchecked against measurements", "r²SCAN": 288.28, "HSE06": 288.31, "PBEsol": 288.35}, {"member": "AlMe2Cl", "note": "1s of C in AlMe2Cl, bonded to 3 H and Al; its sort is unchecked against measurements", "r²SCAN": 288.5, "HSE06": 288.54, "PBEsol": 288.59}, {"member": "AlMeCl2", "note": "1s of C in AlMeCl2, bonded to 3 H and Al; its sort is unchecked against measurements", "r²SCAN": 289.05, "HSE06": 289.09, "PBEsol": 289.13}], "agreement": {"margin": 0.1, "all methods": {"on_each_member's_sign": {"agree": 3, "disagree": 0}, "on_each_pair's_order": {"agree": 3, "disagree": 0}}, "HSE06 against r²SCAN": {"on_each_member's_sign": {"agree": 3, "disagree": 0}, "on_each_pair's_order": {"agree": 3, "disagree": 0}, "mean_difference": 0.0367, "mean_absolute_difference_as_percent_of_the_mean_size": 0.0, "mean_absolute_difference_in_changes_between_members_as_percent_of_their_mean_size": 1.3}, "PBEsol against r²SCAN": {"on_each_member's_sign": {"agree": 3, "disagree": 0}, "on_each_pair's_order": {"agree": 3, "disagree": 0}, "mean_difference": 0.08, "mean_absolute_difference_as_percent_of_the_mean_size": 0.0, "mean_absolute_difference_in_changes_between_members_as_percent_of_their_mean_size": 2.6}}}, {"quantity": "shift from the substrate's own line, of a surface atom that the species has changed, in eV", "methods_and_checks": ["Plane-wave PAW DFT in VASP 6.6.1, as the difference of total energies with and without a core hole, corrected on a surface for the hole's periodic images. Each functional takes the same structure, which r²SCAN+rVV10 in our DFT code relaxed, mostly from a learned potential's proposal. Each element's binding energies are tied to one measured line, so the functionals' agreement on their size shows little, and it's their changes between members that test them. The runs have a frozen core, and on our test molecules r²SCAN's 2p shifts of Al, Si, P and S were on average 6 to 7% larger than all-electron PySCF's, by up to 0.6 eV, and some metals' were off by as large a share or more. A small shift whose initial- and final-state parts nearly cancel can be off by a larger one. A member with unlike atoms of an element gives the sort that its note names. Unless the quantity names an element, that atom can be of another element from one member to the next, as the one that binds comes first. Outside metals each face has its own zero, its vacuum level, so a change of binding energy between faces includes that of their potentials, and spectra wouldn't show it as it stands. Members can differ in their site and coverage, and their own records have the known errors."], "members": [{"member": "AlMe3", "note": "1s of surface O bonded to H and Si, and to Al of the species; its sort is unchecked against measurements", "r²SCAN": 0.54, "HSE06": 0.55, "PBEsol": 0.51}, {"member": "AlMe2Cl", "note": "1s of surface O bonded to H and Si, and to Al of the species; its sort is unchecked against measurements", "r²SCAN": 0.77, "HSE06": 0.79, "PBEsol": 0.74}, {"member": "AlMeCl2", "note": "1s of surface O bonded to H and Si, and to Al of the species; its sort is unchecked against measurements", "r²SCAN": 1.06, "HSE06": 1.08, "PBEsol": 1.03}, {"member": "AlCl3", "note": "1s of surface O bonded to H and Si, and to Al of the species; its sort is unchecked against measurements", "r²SCAN": 1.26, "HSE06": 1.28, "PBEsol": 1.22}], "agreement": {"margin": 0.1, "all methods": {"on_each_member's_sign": {"agree": 4, "disagree": 0}, "on_each_pair's_order": {"agree": 6, "disagree": 0}}, "HSE06 against r²SCAN": {"on_each_member's_sign": {"agree": 4, "disagree": 0}, "on_each_pair's_order": {"agree": 6, "disagree": 0}, "mean_difference": 0.0175, "mean_absolute_difference_as_percent_of_the_mean_size": 1.9, "mean_absolute_difference_in_changes_between_members_as_percent_of_their_mean_size": 1.2}, "PBEsol against r²SCAN": {"on_each_member's_sign": {"agree": 4, "disagree": 0}, "on_each_pair's_order": {"agree": 6, "disagree": 0}, "mean_difference": -0.0325, "mean_absolute_difference_as_percent_of_the_mean_size": 3.6, "mean_absolute_difference_in_changes_between_members_as_percent_of_their_mean_size": 1.2}}}, {"quantity": "Cl 2p3/2 binding energy from the clean face's vacuum level, in eV", "methods_and_checks": ["Plane-wave PAW DFT in VASP 6.6.1, as the difference of total energies with and without a core hole, corrected on a surface for the hole's periodic images. Each functional takes the same structure, which r²SCAN+rVV10 in our DFT code relaxed, mostly from a learned potential's proposal. Each element's binding energies are tied to one measured line, so the functionals' agreement on their size shows little, and it's their changes between members that test them. The runs have a frozen core, and on our test molecules r²SCAN's 2p shifts of Al, Si, P and S were on average 6 to 7% larger than all-electron PySCF's, by up to 0.6 eV, and some metals' were off by as large a share or more. A small shift whose initial- and final-state parts nearly cancel can be off by a larger one. A member with unlike atoms of an element gives the sort that its note names. Unless the quantity names an element, that atom can be of another element from one member to the next, as the one that binds comes first. Outside metals each face has its own zero, its vacuum level, so a change of binding energy between faces includes that of their potentials, and spectra wouldn't show it as it stands. Members can differ in their site and coverage, and their own records have the known errors."], "members": [{"member": "AlMe2Cl", "note": "2p3/2 of Cl in AlMe2Cl, bonded to Al; its sort is unchecked against measurements", "r²SCAN": 204.29, "HSE06": 204.26, "PBEsol": 204.29}, {"member": "AlMeCl2", "note": "2p3/2 of Cl in AlMeCl2, bonded to Al; its sort is unchecked against measurements", "r²SCAN": 204.83, "HSE06": 204.82, "PBEsol": 204.86}, {"member": "AlCl3", "note": "2p3/2 of Cl in AlCl3, bonded to Al; its sort is unchecked against measurements", "r²SCAN": 205.11, "HSE06": 205.11, "PBEsol": 205.13}], "agreement": {"margin": 0.1, "all methods": {"on_each_member's_sign": {"agree": 3, "disagree": 0}, "on_each_pair's_order": {"agree": 3, "disagree": 0}}, "HSE06 against r²SCAN": {"on_each_member's_sign": {"agree": 3, "disagree": 0}, "on_each_pair's_order": {"agree": 3, "disagree": 0}, "mean_difference": -0.0133, "mean_absolute_difference_as_percent_of_the_mean_size": 0.0, "mean_absolute_difference_in_changes_between_members_as_percent_of_their_mean_size": 3.7}, "PBEsol against r²SCAN": {"on_each_member's_sign": {"agree": 3, "disagree": 0}, "on_each_pair's_order": {"agree": 3, "disagree": 0}, "mean_difference": 0.0167, "mean_absolute_difference_as_percent_of_the_mean_size": 0.0, "mean_absolute_difference_in_changes_between_members_as_percent_of_their_mean_size": 3.7}}}]}